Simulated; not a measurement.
{"formula": "Y3MgCuAu2In2", "space_group": "Amm2", "property": "Mössbauer parameters", "of": {"nucleus": "197Au"}, "method": {"name": "r²SCAN", "program": "dft", "known_error": "Those of linear gold(I) were 11 to 38% too small, and those of square-planar gold(III) up to 1.9 mm/s off, most of all where the measured one is near zero."}, "notes": ["Spin–orbit coupling is left out, which can move the gradients at and beside Au and In. In our tests it moved some heavy elements' by next to nothing, and Bi's in Bi₂Se₃ by over half.", "The line was fitted to shifts from −1.47 to +2.45 mm/s, so one outside that range may be further off."], "structure": {"cell": {"a": 3.906, "b": 13.283, "c": 7.661}, "sites": [["Y", "2a", 0, 0, 0], ["Y", "4d", 0, 0.2056, 0.3887], ["Mg", "2b", 0.5, 0, 0.3502], ["Cu", "2a", 0, 0, 0.5898], ["Au", "4e", 0.5, 0.1629, 0.0973], ["In", "4e", 0.5, 0.1223, 0.7113]], "relaxed_in": "r²SCAN", "starting_structure": "a calculated one from the Open Quantum Materials Database"}, "values": {"sites": {"Au": {"isomer_shift_mm_per_s": null, "quadrupole_splitting_mm_per_s": 2.26, "Vzz_1e21_V_per_m2": 20.4, "asymmetry": 0.53, "Vzz_axis": "along a"}}}, "ground_state": {"method": "r²SCAN", "program": "dft", "energy_above_hull_meV_per_atom": 0, "magnetic_order": "none"}, "notes_on_the_results": {"notes": ["The parameters are for atoms at rest. Velocities are for the γ ray of 77.3 keV. The splitting has the sign of eQVzz, for the ground level's tabulated quadrupole moment Q of +547 mb (Stone, IAEA, INDC(NDS)-0833, 2021).", "At Au the isomer shift comes out as +6.10 mm/s.", "By Löwdin's projections in the DFT code, Au's d orbitals hold 9.57 electrons, and dxy + dx²−y² − (dxz + dyz)/2 − dz² is 0.00, with z along the axis of Vzz. These counts move charge from anions to cations, so they compare only between sites with like neighbours, and to about 0.03 electron. A positive imbalance makes Vzz more positive, but uneven p orbitals, which aren't counted, often outweigh it.", "The isomer shift is against a source in Pt, from the density at the nucleus by a straight line that is fitted to the measured shifts of 12 sites. It misses those by nearly a fifth of their range, so the shift isn't given as a value."]}, "run_times": {"this_property": ["r²SCAN single point with electric field gradients (9 atoms, 2,048 k-points): 4.0 min on 4 vCPUs (Intel Xeon).", "r²SCAN single point with electric field gradients on a coarser k-mesh as a check (9 atoms, 1,040 k-points): 2.5 min on 4 vCPUs (Intel Xeon).", "r²SCAN single point (9 atoms, 480 k-points): 1.8 min on 4 vCPUs (Intel Xeon).", "Together these used 33 vCPU-minutes."]}}